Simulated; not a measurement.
{"formula": "Ba3Ir3In", "space_group": "Cmcm", "property": "relaxed structure and formation energy", "method": {"name": "r²SCAN", "program": "dft", "known_error": "On alloys and other crystals with few anions or none in our tests, it missed measured formation enthalpies by 0.05 eV per atom and volumes by 1.5% on average. Its competing phases and elements may have used any of our builds. Put on one zero, their energies agreed within 0.13 meV per atom in nine of ten, but about one magnetic run in fifty ended in another state."}, "notes": ["The values with spin–orbit coupling rest on a further run, with no atom moved. All the others leave it out.", "The hull is built from a list of measured and predicted phases of these elements, in the same method. Most of those were relaxed by a learned potential and then loosely by DFT, which in a few left the potential's cell as it was.", "In our tests the cohesive energies of 22 transition metals missed by 0.4 eV per atom on average, and a compound carries its elements' errors in proportion.", "The states at the Fermi level are averaged over about 0.1 eV.", "A label such as Ba1 counts that element's sites, in the structure's order.", "The formation energy is relative to bcc Ba, fcc Ir and tetragonal In.", "Our list of phases has no other structure of this formula, so none was compared."], "structure": {"cell": {"a": 4.587, "b": 11.758, "c": 14.456}, "sites": [["Ba", "4c", 0, 0.0173, 0.25], ["Ba", "8f", 0, 0.2742, 0.6093], ["Ir", "4c", 0, 0.3413, 0.25], ["Ir", "8f", 0, 0.433, 0.0939], ["In", "4a", 0, 0, 0]], "relaxed_in": "r²SCAN", "before_relaxation": {"source": "a calculated one from the Alexandria database", "space_group": "Cmcm", "cell": {"a": 4.638, "b": 11.843, "c": 14.532}, "sites": [["Ba", "4c", 0, 0.0162, 0.25], ["Ba", "8f", 0, 0.2757, 0.6086], ["Ir", "4c", 0, 0.3383, 0.25], ["Ir", "8f", 0, 0.4317, 0.0936], ["In", "4a", 0, 0, 0]]}}, "values": {"formation_energy_eV_per_atom": -0.314, "energy_above_hull_meV_per_atom": 98, "cohesive_energy_eV_per_atom": 4.58, "band_gap_eV": 0.0, "states_at_fermi_level_per_eV_per_atom": 0.53, "unenhanced_sommerfeld_coefficient_mJ_per_K2_per_mol_of_atoms": 1.24, "density_g_per_cm3": 9.4, "volume_Å3_per_atom": 27.85, "magnetic_order": "none", "formation_energy_with_spin_orbit_eV_per_atom": -0.307, "band_gap_with_spin_orbit_eV": 0.0, "states_at_fermi_level_with_spin_orbit_per_eV_per_atom": 0.51, "dimensions_of_bonding": 3, "is_polar": false, "nearest_neighbours_Å": {"Ir–Ir": 2.5, "Ir–In": 2.78, "Ba–Ir": 3.09}, "neighbours": {"Ba1": "7 Ir (2 at 3.09, 4 at 3.37 and 1 at 3.81 Å), 2 In at 3.62 Å and 6 Ba (4 at 3.93 and 2 at 3.99 Å)", "Ba2": "6 Ir (4 at 3.35, 1 at 3.45 and 1 at 3.48 Å), 3 In (1 at 3.59 and 2 at 3.85 Å) and 6 Ba at 3.93 to 4.07 Å", "Ir1": "2 Ir at 2.50 Å (129° apart) and 7 Ba (2 at 3.09, 4 at 3.35 and 1 at 3.81 Å)", "Ir2": "2 Ir at 2.50 and 3.14 Å, 2 In at 2.78 Å and 6 Ba at 3.35 to 3.48 Å", "In": "4 Ir at 2.78 Å and 8 Ba (2 at 3.59, 2 at 3.62 and 4 at 3.85 Å) [icosahedron]"}, "lowest_mixture_of_other_formulas": [{"formula": "BaIr2", "space_group": "P4_332", "share_of_atoms": 0.476, "formation_energy_eV_per_atom": -0.362, "structure_is_by_analogy": true}, {"formula": "BaIn", "space_group": "Cmcm", "share_of_atoms": 0.286, "formation_energy_eV_per_atom": -0.579, "structure_is_from": "the Materials Project"}, {"formula": "Ba8Ir7", "space_group": "P-6m2", "share_of_atoms": 0.238, "formation_energy_eV_per_atom": -0.312, "structure_is_from": "our own calculations"}], "energy_above_that_mixture_meV_per_atom": 98}, "notes_on_the_results": {"notes": ["DFT reaches this structure both by itself and after a learned potential has taken the relaxation's first steps. No distortion of lower symmetry was looked for, except any that an order of spins or orbitals brings, so the crystal may be unstable against one.", "No lower state came from starting with parallel or opposed spins."]}, "run_times": {"relaxation_and_ground_state": ["The learned potential PET-MAD, first guess at the structure, which DFT may not use (14 atoms): 21 s on 4 vCPUs (AMD EPYC).", "r²SCAN single point, 3 runs (14 atoms): from 32 s (96 k-points, light settings) to 56 s (24 k-points, spin-polarised) on 4 vCPUs (Intel Xeon), summing to 2.2 min.", "r²SCAN single point, 9 runs: from 9 s (14 atoms, 96 k-points, spin-polarised, light settings) to 34 s (28 atoms, 48 k-points, spin-polarised, light settings) on 16 vCPUs, summing to 3.4 min.", "r²SCAN relaxation, 2 runs (14 atoms): 12 s (40 k-points, 4 steps) and 25 s (120 k-points, 6 steps) on 16 vCPUs (Intel Xeon).", "r²SCAN single point with band energies (14 atoms, 180 k-points, bands at 124 k-points): 41 s on 16 vCPUs (Intel Xeon).", "r²SCAN single point with density of states (14 atoms, 54 k-points, 432-point k-mesh for the density of states): 18 s on 16 vCPUs (Intel Xeon).", "r²SCAN+SOC single point with density of states (14 atoms, 54 k-points, 432-point k-mesh for the density of states): 92 s on 16 vCPUs (Intel Xeon).", "Together these used 1.9 vCPU-hours."]}}